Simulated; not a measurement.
{"formula": "MnBr2", "space_group": "P-3m1", "property": "the formation energy and the cohesive energy", "method": {"name": "the RPA on formation and cohesion, starting from the crystal as relaxed in r²SCAN+U+rVV10 (U = 1.7 eV on Mn)", "program": "VASP 6.6.1", "as_run": ["VASP calculated the energy by the RPA, with exact exchange, on r²SCAN's orbitals, for the structure that r²SCAN+U+rVV10 relaxed, and moved no atom."], "by_quantity": ["formation energy: RPA; from α-Mn", "cohesive energy: RPA"], "in_general": "Exact exchange plus correlation in the random-phase approximation (RPA), on r²SCAN's orbitals, for the relaxed crystal, its elements and most free atoms, without vibrations. It takes metals and magnets. In our tests it missed 41 measured formation enthalpies by 0.05 eV per atom on average, and r²SCAN by 0.07. Twelve light insulators' cohesive energies were 0.1 to 0.4 eV per atom below the measurements in Goldzak et al. (2022). VASP gives the exchange and correlation energies. In a second check, our DFT code repeats them for the crystal and most elements, but no free atom. Our own scripts combine and extrapolate runs with several cutoffs, k-meshes, boxes and frozen cores.", "caveats": ["In our tests on six magnetic compounds with O, S or F and no f element, VASP's RPA missed the measured formation enthalpies by 0.05 eV per atom on average (r²SCAN by 0.08), and bound NiO 0.12 too weakly.", "The error is judged from the changes with the k-mesh and from tests against a second program. The cohesive energy's error also has an allowance for the free atoms, which is largest, and partly a guess, for an open d shell. Both errors leave out the RPA's own error.", "The RPA's orbitals, r²SCAN's and not PBEsol's, were chosen here partly because they matched measured energies and volumes slightly better, in tests that may have included this crystal."]}, "notes": ["In our tests on six magnetic compounds with O, S or F and no f element, VASP's RPA missed the measured formation enthalpies by 0.05 eV per atom on average (r²SCAN by 0.08), and bound NiO 0.12 too weakly. Our DFT code's RPA bound NiO and MnO 0.03 and 0.09 more weakly than VASP's did, so a formation energy's error allows 0.03 eV for each μB.", "The error is judged from the changes with the k-mesh and from tests against a second program. The cohesive energy's error also has an allowance for the free atoms, which is largest, and partly a guess, for an open d shell. Both errors leave out the RPA's own error. The calculations went as far as 72 k-points for MnBr₂."], "values": {"formation_energy_by_the_RPA_in_eV_per_atom": "-1.32 (from α-Mn)", "cohesive_energy_by_the_RPA_in_eV_per_atom": 2.91}, "structure": {"cell": {"a": 3.861, "c": 6.243}, "sites": [["Mn", "1a", 0, 0, 0], ["Br", "2d", "1/3", "2/3", 0.243]], "relaxed_in": "r²SCAN+U+rVV10 (U = 1.7 eV on Mn)", "starting_structure": "a calculated one from the Materials Project"}, "notes_on_the_results": {"notes": ["VASP calculated the energy by the RPA, with exact exchange, on r²SCAN's orbitals, for the structure that r²SCAN+U+rVV10 relaxed, and moved no atom.", "Formation energy by the RPA: −1.32 ± 0.06 eV per atom, from α-Mn (space group I-43m) and solid Br₂ (space group Cmce), whose energies were found beforehand. That form of Mn is over our size limit for this set-up of the RPA, so its energy is taken as that of antiferromagnetic γ-Mn (space group I4/mmm), less the 64 meV per atom by which PBE puts that above it. r²SCAN makes the moments of metallic Mn too large, so the magnetic part of its energy is the RPA's on PBEsol's orbitals, which in VASP lowers the metal's energy by 0.03 eV for each Mn atom. Solid Br is as r²SCAN+rVV10 relaxed it, and Mn as PBE did.", "r²SCAN+U+rVV10 itself gives a formation energy of −1.260 eV per atom, from Mn's fitted energy.", "Cohesive energy by the RPA: 2.91 ± 0.08 eV per atom, from free atoms, without zero-point motion. For comparison, it gives 2.46 for α-Mn and 1.17 for solid Br₂, in eV per atom.", "On the same structure as the RPA, exact exchange alone gives 1.9 eV per atom. All of these leave out spin–orbit coupling, which lowers a free atom of Br, whose shell is open. That alone would make a measured cohesive energy lower, by up to about 0.10 eV per atom.", "MnBr₂ was run with spin, in the magnetic order that it was relaxed in, and r²SCAN's orbitals give it up to 4.4 μB on an atom."], "on_the_method": {"uncertainty_of_the_calculation": {"formation energy": "0.06 eV per atom", "cohesive energy": "0.08 eV per atom"}}}, "run_times": {"this_calculation": ["Choice of k-meshes: 1 s on 4 vCPUs (AMD EPYC).", "VASP, r²SCAN ground state, 2 runs (6 atoms, spin-polarised): 57 s (16 k-points) and 3.3 min (864 k-points) on 16 vCPUs (AMD EPYC).", "VASP, RPA@r²SCAN total energy with its ground state (6 atoms, 16 k-points, 460 eV cutoff, all bands, 307 eV response cutoff, spin-polarised): 85 min on 32 vCPUs (Intel Xeon).", "VASP, RPA@r²SCAN total energy at reduced cutoffs with its ground state (6 atoms, 16 k-points, 380 eV cutoff, bands to 156 eV, 106 eV response cutoff, spin-polarised): 3.2 min on 16 vCPUs (AMD EPYC).", "VASP, RPA@r²SCAN total energy at reduced cutoffs with its ground state, 2 runs (6 atoms, 380 eV cutoff, bands to 156 eV, 106 eV response cutoff, spin-polarised): 6.1 min (32 k-points) and 17 min (72 k-points) on 32 vCPUs.", "Together these used 60 vCPU-hours."]}}